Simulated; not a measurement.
{"formula": "HoCo5P3", "space_group": "Pnma", "property": "Bader charges", "method": {"name": "r²SCAN, with Bader's analysis of the density", "program": "our DFT code", "known_error": "In our tests on ten compounds of lanthanides with 4f in the core, our DFT code's charge on the lanthanide was 0.03 to 0.08 e higher than VASP's, and no other element's differed by more."}, "notes": ["Sites are numbered by element in the order of the structure's list, and are given only where an element's atoms differ by 0.05 e or more.", "A Bader charge is not an oxidation state: in a salt it's usually smaller, and in an alloy it also counts how the atoms share the space.", "Our own script averages the atoms' charges, and gives any maximum of the density on a bond between two like atoms of a non-metal or metalloid to those atoms.", "Electrons between the atoms, as in an electride, count as an atom's unless the density has a maximum there.", "The remaining notes are on the crystal's structure and ground state.", "Ho is calculated as trivalent, with its 4f electrons held in the core, so their moment and levels are left out. Its PAW file is pslibrary's, regenerated with an added f projector that was set by agreement with VASP.", "r²SCAN can give a metal moments that are too large, or that the real one lacks, and can choose the wrong order."], "values": {"mean_charges_e": {"Ho": 1.63, "Co": 0.1, "P": -0.71}, "charges_of_unlike_sites_e": {"Co1": 0.06, "Co2": 0.02, "Co3": 0.02, "Co4": 0.01, "Co5": 0.39, "P1": -0.64, "P2": -0.73, "P3": -0.75}, "mean_basin_volumes_Å3": {"Ho": 13.5, "Co": 10.4, "P": 13.9}}, "structure": {"cell": {"a": 11.611, "b": 3.637, "c": 10.178}, "sites": [["Ho", "4c", 0.2018, 0.25, 0.0818], ["Co", "4c", 0.1761, 0.25, 0.7798], ["Co", "4c", 0.1981, 0.25, 0.383], ["Co", "4c", 0.4323, 0.25, 0.967], ["Co", "4c", 0.4874, 0.25, 0.5942], ["Co", "4c", 0.4909, 0.25, 0.2121], ["P", "4c", 0.1132, 0.25, 0.5814], ["P", "4c", 0.3679, 0.25, 0.7706], ["P", "4c", 0.3923, 0.25, 0.3982]], "relaxed_in": "r²SCAN", "starting_structure": "a calculated one from the Materials Project"}, "ground_state": {"method": "r²SCAN", "program": "our DFT code", "energy_above_hull_meV_per_atom": 0, "magnetic_order_without_4f_moments": "antiferromagnetic"}, "run_times": {"this_property": ["Our DFT code, r²SCAN single point with Bader charges (72 atoms, 120 k-points, spin-polarised): 45 min on 16 vCPUs (Intel Xeon)."]}}